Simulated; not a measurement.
{"formula": "Sc4NiIr2", "space_group": "R-3m", "property": "electric field gradients and quadrupole couplings", "method": {"name": "r²SCAN", "program": "our DFT code", "known_error": "These runs use's own PAW data, which differ from the ground state's."}, "notes": ["The gradients are for atoms at rest. Vzz is the tensor's principal value of largest size. A coupling is the size of eQVzz/h, for the isotope's tabulated quadrupole moment Q (Stone, IAEA, INDC(NDS)-0833, 2021). A site's number counts its element's sites in the structure's order.", "Spin–orbit coupling is left out, which can move the gradients at and beside Ir. In our tests it moved some heavy elements' by next to nothing, and Bi's in Bi₂Se₃ by over half."], "caution": "Some of these results are doubtful; see the notes after them.", "values": {"sites": {"Sc1": {"Vzz_1e21_V_per_m2": -1.98, "asymmetry": 0.0, "isotope": "45Sc", "quadrupole_coupling_size_MHz": 10.5, "highest_NQR_line_MHz": 2.26}, "Sc2": {"Vzz_1e21_V_per_m2": 1.8, "asymmetry": 0.0, "isotope": "45Sc", "quadrupole_coupling_size_MHz": 9.56, "highest_NQR_line_MHz": 2.05}, "Ni": {"Vzz_1e21_V_per_m2": -0.49, "asymmetry": 0.0, "isotope": "61Ni", "quadrupole_coupling_size_MHz": 1.92, "highest_NQR_line_MHz": 0.96}, "Ir": {"Vzz_1e21_V_per_m2": -1.2, "asymmetry": 0.0, "Vzz_axis": "along c (towards a neighbouring Sc)", "isotope": "191Ir", "quadrupole_coupling_size_MHz": 23.7, "highest_NQR_line_MHz": 11.9}}}, "structure": {"cell": {"a": 4.494, "c": 21.959}, "sites": [["Sc", "6c", 0, 0, 0.1266], ["Sc", "6c", 0, 0, 0.3775], ["Ni", "3a", 0, 0, 0], ["Ir", "6c", 0, 0, 0.2523]], "relaxed_in": "r²SCAN", "starting_structure": "a calculated one from the Alexandria database"}, "ground_state": {"method": "r²SCAN", "program": "our DFT code", "energy_above_hull_meV_per_atom": 0, "magnetic_order": "none"}, "notes_on_the_results": {"notes": ["At Ir, a coarser mesh of k-points changes the gradient by 11%.", "By Löwdin's projections in our DFT code, Ir's d orbitals hold 8.21 electrons, and dxy + dx²−y² − (dxz + dyz)/2 − dz² is 0.00, with z along the axis of Vzz. These counts move charge from anions to cations, so they compare only between sites with like neighbours, and to about 0.03 electron. A positive imbalance makes Vzz more positive, but uneven p orbitals, which aren't counted, often outweigh it.", "The gradient at Ir is less sure than the known error says.", "The gradient at Ni is less sure than the known error says. In our repeats of gradients over 0.3 × 10²¹ V/m² that passed our other checks, our DFT code's and VASP's sizes differed by over a quarter at 17 of 48 sites of Ni, against 4% of the sites of most other elements.", "At Sc1, Sc2 and Ni, a coarser mesh of k-points may change the gradient by up to a quarter, or by 0.04 × 10²¹ V/m² where it is small."]}, "run_times": {"this_property": ["Our DFT code, r²SCAN single point with electric field gradients (7 atoms, 2,916 k-points): 2.0 min on 4 vCPUs (Intel Xeon).", "Our DFT code, r²SCAN single point with electric field gradients on a coarser k-mesh as a check (7 atoms, 1,372 k-points): 46 s on 4 vCPUs (Intel Xeon).", "Our DFT code, r²SCAN single point (7 atoms, 864 k-points): 22 s on 4 vCPUs (AMD EPYC).", "Together these used 12 vCPU-minutes."]}}